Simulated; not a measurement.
{"formula": "OsO2", "space_group": "Pa-3", "property": "orbital make-up of the electronic states", "method": {"name": "r²SCAN, with Löwdin's projections of the states", "program": "our DFT code", "known_error": "In our tests on 61 crystals, our DFT code and VASP agreed within 0.05 eV on a centre and 1 point on a share nine times in ten, but another choice of orbitals often changes a share by 10 to 60% of itself, and typically moves a centre by 0.1 eV, or by 0.3 for an early metal's d and 0.7 for a metal's p."}, "notes": ["Our DFT code projects the states on free atoms' orbitals, made orthogonal by Löwdin's method, and our own script averages over energy, so counts and shares are approximate.", "A shell's centre is the mean energy of the middle 80% of its filled states, over all its element's atoms, and its marks are the means around their 10% and 90% points. Its count includes its share of the bonds, so a formally empty shell has one too.", "What a shell has below the lowest energy that is counted, as in the 2s bands of N, O and F, is left out, so its count can be short.", "Energies are from the Fermi level, and states are counted down to −12 eV. A shell may have gaps between its marks, so its centre is a mean and needn't be a level. Weight in a distant band can pull a mark far out, and the centre too.", "Densities of states are of both spins, and are converged to about 5%, except beside narrow peaks and in dips. Those at the Fermi level are averaged over about 0.1 eV, so beside a steep edge they take in its tail.", "The rest of the states lies in shells that aren't named, such as most elements' outer s, or in no orbital, as between the atoms. Most metals' empty p shells aren't projected on, so their neighbours' counts and shares take in part of that weight.", "These states are calculated without spin–orbit coupling, which would split Os 5d.", "The remaining notes are on the crystal's structure and ground state.", "A real form can lie above another if it is made at high pressure or temperature. DFT can also misrank two forms, as r²SCAN puts rutile above anatase, and hcp Co above bcc."], "caution": "The crystal's structure or ground state is in some doubt; see the notes after the results.", "structure": {"cell": {"a": 4.879}, "sites": [["Os", "4a", 0, 0, 0], ["O", "8c", 0.3491, 0.3491, 0.3491]], "relaxed_in": "r²SCAN", "starting_structure": "a calculated one from the Materials Project"}, "values": {"filled_shells": {"Os 5d": {"electrons_per_atom": 5.8, "centre_eV": -3.07, "lower_mark_eV": -8.3, "upper_mark_eV": -0.4}, "O 2p": {"electrons_per_atom": 4.8, "centre_eV": -5.83, "lower_mark_eV": -8.5, "upper_mark_eV": -2.9}}, "states_at_the_fermi_level_per_eV_per_atom": 0.43, "mean_states_per_eV_per_atom_in_ranges_from_the_fermi_level": {"−1.5 to 0 eV": 0.84, "−0.3 to 0 eV": 0.65, "0 to 0.3 eV": 0.22, "0 to 1.5 eV": 0.44}, "shares_at_the_fermi_level_percent": {"Os 5d": 71, "O 2p": 26, "the rest": 3}, "states_at_the_fermi_level_per_eV_per_atom_of_its_element": {"Os 5d": 0.92, "O 2p": 0.17}}, "ground_state": {"method": "r²SCAN", "program": "our DFT code", "energy_above_hull_meV_per_atom": 76, "magnetic_order": "none"}, "notes_on_the_results": {"notes": ["Within 1.5 eV of the Fermi level the density of states, per eV and atom and averaged over about 0.1 eV, is highest (1.22) at −0.55 eV. It stays above half of that from −1.03 to −0.12 eV. Within 1.5 eV of the Fermi level it is lowest (0.052) at the upper end of that range.", "The remaining notes are on the crystal's structure and ground state.", "The crystal lies 76 meV per atom above another structure of this formula, a measured one (COD 9007542) in space group P4_2/mnm."]}, "run_times": {"this_property": ["Our DFT code, r²SCAN single point with density of states (12 atoms, 7×7×7 k-mesh, 14×14×14 k-mesh for the density of states): 8 s on 16 vCPUs (AMD EPYC)."]}}